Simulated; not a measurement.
{"formula": "AgCoO2", "space_group": "P6_3/mmc", "property": "point defect", "of": {"defect": "Sr on Ag's site", "site": ["Ag", "2a", 0, 0, 0]}, "method": {"name": "DD-RSH-CAM supercell at one k-point, with the atoms held where r²SCAN left them after a search in PBEsol, and corrected for its size", "program": "VASP 6.6.1, with our DFT code for the band gap and the permittivities, and pydefect 0.10.1 for the correction", "known_error": "Seventeen donors' levels were 0.19 eV from measured ones on average, but the six deeper than 0.1 eV were 0.4 off and the worst 1.7."}, "notes": ["Only the nearest neighbours are listed, so longer bonds may be left out. The host's Co may turn high-spin beside a defect, which wasn't sought, so lower states may have been missed.", "The remaining notes are on the crystal's structure and ground state.", "r²SCAN puts Cu's and Ag's filled d levels too high, so such a compound's gap is typically 0.8 to 1.5 eV too narrow, and can close."], "caution": "Some of these results are doubtful; see the notes after them.", "structure": {"cell": {"a": 2.859, "c": 24.565}, "sites": [["Ag", "2a", 0, 0, 0], ["Ag", "2c", "1/3", "2/3", 0.25], ["Co", "4f", "1/3", "2/3", 0.625], ["O", "4e", 0, 0, 0.0861], ["O", "4f", "1/3", "2/3", 0.1639]], "relaxed_in": "r²SCAN", "starting_structure": "a calculated one from the Materials Project"}, "values": {"host_band_gap_eV": 3.4, "stable_charges": null, "transition_levels": [{"charges": "+1/0", "above_valence_band_eV": null, "below_conduction_band_eV": null}]}, "ground_state": {"method": "r²SCAN", "program": "our DFT code", "energy_above_hull_meV_per_atom": 0, "magnetic_order": "none"}, "notes_on_the_results": {"notes": ["Charges from +1 to −1 were calculated, in a supercell of 144 atoms whose images lie 8.6 Å apart. There, at one mean-value k-point, away from Γ, VASP relaxed eight defect structures with PBEsol, and then, with r²SCAN, the best at each charge that the defect held. A relaxation stops, often at its first step in the second functional, once it is predicted to gain under 4 meV more in the first or 8 meV in the second, and that gain is counted. One that runs out of steps may have up to 50 meV left. The size correction (after Kumagai and Oba) uses a static permittivity of 11.2 to 13.1 by axis. Of two sites it is on the one that is lowest at a charge of +1, by 0.01 eV in PBEsol. Its other charges were started only there, and on another site its levels may differ.", "VASP then ran DD-RSH-CAM on two of the defect's structures and on the perfect cell, with the atoms held. Those are the states that were stable in r²SCAN or might become so, and the hybrid hasn't tested any other charge. The valence-band top is the perfect cell's highest level, moved by r²SCAN's step from its k-point to the true top, and the gap of 3.4 eV is DD-RSH-CAM's by our DFT code. DD-RSH-CAM's share of exact exchange falls from 100% at short range to 10% at long range, which is the inverse of the crystal's electronic permittivity, and is half way between at 0.3 Å. Where a band edge is made of d levels whose shell isn't full, DD-RSH-CAM's gap can be far too wide: by 1 to 3 eV in the monoxides from MnO to NiO (Liu et al., 2020, J. Phys.: Condens. Matter 32, 015502). In our tests it is 0.7 eV too wide in TiO₂, whose shell is empty, and in LiCoO₂, whose cobalt has no moment, it is 6.5 eV where HSE06 gives 4.2.", "The study in r²SCAN has these doubts. At a charge of 0 no state was found that holds the electron tightly, but it may well trap itself on Co, so that charge's energy and levels aren't settled. The hybrid ran only on its structures, so a level beside a charge of 0 isn't settled here either.", "A carrier that is widely spread in r²SCAN isn't shown to be localised in the hybrid. In so small a cell its exchange with itself and the size correction then make its level too deep, so that isn't settled.", "As the Fermi level rises through the gap, the defect's charge seems to go from +1 to 0. (+1/0) isn't settled, and came out 3.05 eV above the valence-band top and 0.35 eV below the conduction-band bottom. No negative state was found to be stable in the gap.", "Counting from the valence-band top, the study from r²SCAN's energies, in HSE06's gap of 2.8 eV, has (+1/0) shallow, about 0.055 eV from the conduction-band bottom by a hydrogen-like model. Not all of that study's levels are settled.", "At a charge of +1, it has 2 O at 2.25 Å, where Ag had 2 O at 2.12 Å. At a charge of 0, with one unpaired electron, it has 2 O at 2.25 Å, where Ag had 2 O at 2.12 Å.", "At a charge of −1 the extra electrons spread widely from each of the search's usual starting structures that settled in PBEsol, whose conduction band lies too low. So two distorted starting structures were relaxed again at a k-point where that band lies 0.44 eV higher. None gave a settled structure with those electrons localised in the gap. A DX centre isn't ruled out."]}, "run_times": {"this_property": ["Our DFT code, r²SCAN DFPT permittivity and Born charges with their ground state (16 atoms, 242 k-points, further k-points of its own for the field's response): 62 s on 16 vCPUs (Intel Xeon).", "Our DFT code, RPA@r²SCAN dielectric matrix at one q-point with its ground state (16 atoms, 9 k-points, 726 empty bands, 150 eV screening cutoff): 22 s on 16 vCPUs (Intel Xeon).", "Our DFT code, DD-RSH-CAM single point (16 atoms, 200 k-points): 99 s on 16 vCPUs (Intel Xeon).", "Our DFT code, DD-RSH-CAM's screened stand-in single point with band energies (16 atoms, 200 k-points, bands at 4 k-points): 4.2 min on 16 vCPUs (Intel Xeon).", "Our DFT code, r²SCAN single point (16 atoms, 64 k-points): 5 s on 4 vCPUs (AMD EPYC).", "Our DFT code, HSE06 single point with band energies (16 atoms, 200 k-points, bands at 4 k-points): 2.2 min on 16 vCPUs (Intel Xeon).", "Our DFT code, r²SCAN single point with band energies (16 atoms, 200 k-points, bands at 4 k-points): 9 s on 4 vCPUs (AMD EPYC).", "Our DFT code, r²SCAN DFPT Γ-point phonons, permittivity and Born charges with their ground state (16 atoms, 242 k-points, further k-points of its own for the field's response): 3.3 min on 16 vCPUs (Intel Xeon).", "pydefect, finite-size charge corrections, 9 runs: 2 s each on 4 vCPUs, summing to 18 s.", "Its runs, timed or not, include those on the perfect crystal, and the semilocal search for the defect's structures."]}}